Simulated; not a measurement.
{"material": "amorphous SiO₂/largely crystalline HfO₂ with an oxide layer of 75% Nb and 25% Sr", "family": "dipole layers between amorphous silica and largely crystalline hafnia", "design": {"dopant": "Sr", "codopant": "Nb", "share": 75}, "added_cations_1e14_per_cm2": {"Nb": 5.44, "Sr": 1.81}, "method": "Learned potentials made this structure. NEP89 quenched the two films, and PET-MAD relaxed them, and then, with every mass set to 25 u, melted the middle of the stack at 5000 K, held it at 3200 K for 4.5 ps, cooled it to 1400 K in 9 ps and then to 100 K, and relaxed it. r²SCAN at 500 eV (PAW, Γ point, dipole correction) then relaxed it for up to 12 steps, towards 0.12 eV/Å. Atoms tagged 0 stayed where the potentials put them, and those tagged 2 moved as one body. The undoped stacks' and crystalline oxides' values were calculated beforehand in the DFT code, with the same PAW files. A threshold shift is the vacuum step of a blank, which is the same stack with a layer of HfO₂, less this stack's.", "check_against_measurements": "This method missed its check: for six elements, differences between mean shifts were 0.32 V off, where 0.25 was allowed and predicting no change gives 0.44. That supports a large change's direction, and not its size. The other quantities are unchecked. No measured shift was compared for Nb. Measured with Sr alone, in other stacks: the most negative of five caps of unknown dose (Kirsch et al., Applied Physics Letters, 2008), whose shifts were 0.25 to 0.6 V in size (Sivasubramani et al., VLSI Symposium 2007).", "limits": "There is no silicon channel, gate metal or fixed charge, and the layer was put at the interface by hand. The potentials have no explicit long-range electrostatics. PET-MAD's energies favour large dipoles more than r²SCAN's do, so it probably exaggerates differences between layers. The slab's free faces can set its gap. The melt's height is fixed by an assumed volume for each oxide, which the added thickness mostly repeats.", "note": "This is one small glass. Its step scatters from glass to glass by 0.6 to 1.2 V, depending on the layer, so only the mean of many is a prediction. A state's shares are as the DFT code divides it among the atoms, and another division would give other shares.", "zero_of_the_shifts": "The blank only adds HfO₂ to HfO₂, which should shift nothing, yet its vacuum step lies 0.26 ± 0.05 V from that of the stack with no layer, for an unknown cause. So the zero of these shifts is unsure by about that much, and those from the blank were mostly more negative than the measured ones.", "threshold_shift_of_all_cells_V": {"mean": -0.516, "standard_error": 0.071, "cells": 128, "mean_from_the_stack_with_no_layer": -0.252}, "r2SCAN": {"vacuum_step_hafnia_less_silica_eV": -1.02, "slab_gap_eV": 3.363, "highest_filled_state_shares": {"O": 0.96, "Si": 0.0, "Hf": 0.01, "Nb": 0.02, "Sr": 0.01}, "lowest_empty_state_shares": {"O": 0.31, "Si": 0.01, "Hf": 0.04, "Nb": 0.65, "Sr": 0.0}, "threshold_shift_V": 0.136, "largest_force_left_eV_per_angstrom": 0.077, "dopants": {"Nb": {"effective_coordination_number": 4.46, "oxygen_bond_angstrom": 1.905, "share_of_its_oxygens_on_Si": 0.22, "share_of_its_oxygens_on_Hf": 0.56}, "Sr": {"effective_coordination_number": 5.53, "oxygen_bond_angstrom": 2.594, "share_of_its_oxygens_on_Si": 0.31, "share_of_its_oxygens_on_Hf": 0.38}}, "Si_O_Si_bridges": 44, "oxygens_on_one_Si": 8, "O_O_bonds": 0}, "structure_from_the_learned_potentials": {"cell_angstrom": [10.5, 10.5, 30.0], "elements": "O Si O O O O Si O O O Si O O Si O O Si Si Si O O Si O O O Si Si O Si O O O Si O O Si Si O O Si O Si O Si O O O O Si Si O O Si O O Si O O Si O O O O O O O Si O O O Si O O O Hf O O O O O Hf O O Hf O O Hf O O O Hf O O O Hf O O O Hf O Hf O O O O O O O O O O O Hf O O Hf Hf Hf O O Hf O O Hf Hf Hf Hf Hf Hf Hf O O O Hf Hf Hf O O O O O O Hf O O O Nb O O Nb Sr Nb O O Nb O O O O O O O O Nb Nb O O O Sr", "tags": "0100100010110011011101001011001101001001100010000001001000010111011011111122122211121122122121122121112221121222221121222221212221111111211112121111111111111111111111111", "positions_angstrom": [[7.891, 5.193, 6.577], [10.119, 1.84, 10.718], [6.822, 0.282, 8.307], [1.609, 0.13, 8.257], [1.301, 1.976, 10.6], [0.536, 1.276, 6.136], [8.693, 3.921, 7.241], [8.406, 7.182, 8.278], [5.645, 0.911, 11.829], [0.491, 7.145, 8.171], [8.913, 4.637, 10.364], [7.719, 1.514, 10.278], [2.058, 3.404, 5.627], [9.74, 7.282, 9.217], [9.782, 6.041, 10.338], [6.974, 9.448, 10.45], [4.563, 2.6, 8.516], [3.43, 9.218, 10.695], [5.982, 5.5, 11.296], [8.67, 10.462, 15.061], [5.439, 8.671, 8.01], [0.443, 9.512, 11.194], [3.94, 5.146, 5.488], [1.858, 6.798, 5.898], [5.37, 6.175, 9.899], [4.308, 0.776, 6.187], [7.87, 9.406, 14.018], [1.921, 9.832, 10.588], [6.03, 9.64, 9.16], [7.02, 7.79, 6.104], [8.504, 9.363, 19.119], [3.274, 1.313, 12.699], [7.302, 1.797, 8.573], [10.054, 8.593, 10.158], [4.41, 7.724, 5.742], [0.564, 7.515, 6.574], [7.077, 0.352, 11.332], [9.622, 7.086, 5.946], [4.414, 2.258, 5.438], [3.53, 3.856, 11.033], [8.865, 2.836, 15.71], [1.221, 1.483, 9.06], [6.127, 2.892, 8.613], [3.434, 6.524, 6.224], [6.042, 6.476, 12.562], [3.928, 3.719, 7.561], [5.436, 10.142, 5.83], [4.317, 1.161, 7.778], [8.194, 6.815, 6.698], [3.628, 3.622, 5.972], [8.135, 2.38, 7.289], [3.336, 2.528, 15.267], [0.884, 2.815, 6.556], [3.536, 6.479, 7.834], [10.033, 1.429, 9.134], [1.424, 10.497, 6.635], [8.848, 4.271, 8.802], [2.868, 0.084, 5.899], [5.616, 8.594, 6.393], [9.612, 3.348, 11.15], [0.703, 9.109, 6.317], [7.736, 10.393, 12.713], [2.97, 5.143, 10.155], [4.546, 9.987, 9.812], [10.112, 3.799, 6.468], [3.802, 2.645, 9.946], [3.805, 6.366, 9.446], [1.507, 2.741, 8.072], [3.975, 9.348, 12.232], [0.834, 8.856, 12.632], [4.51, 0.287, 12.823], [3.251, 7.684, 10.214], [3.683, 0.112, 16.957], [6.711, 10.136, 17.037], [10.115, 0.675, 23.032], [8.368, 10.059, 22.746], [6.558, 0.942, 20.917], [6.616, 9.737, 24.557], [8.366, 7.335, 22.553], [8.363, 2.086, 22.546], [8.062, 1.208, 16.642], [1.128, 3.88, 19.339], [5.005, 4.229, 11.598], [4.865, 8.59, 24.134], [10.166, 6.163, 20.86], [6.278, 2.3, 16.576], [1.364, 8.591, 24.138], [1.364, 4.813, 22.748], [1.334, 9.075, 18.797], [4.864, 10.06, 22.743], [8.364, 3.336, 24.132], [7.789, 1.426, 18.706], [8.365, 4.81, 22.746], [9.15, 8.466, 13.774], [8.344, 7.657, 20.459], [3.116, 2.044, 24.502], [3.119, 7.295, 24.51], [4.065, 3.571, 18.186], [6.615, 5.924, 23.037], [3.148, 0.898, 20.866], [6.577, 10.175, 19.145], [10.089, 1.157, 20.645], [4.862, 4.812, 22.747], [6.612, 7.296, 24.505], [6.614, 2.045, 24.5], [1.418, 6.324, 18.897], [3.067, 6.184, 20.956], [4.861, 7.337, 22.55], [4.615, 6.148, 18.896], [4.862, 2.086, 22.546], [10.111, 2.043, 24.505], [1.364, 10.061, 22.745], [3.114, 0.675, 23.031], [1.361, 7.339, 22.556], [3.164, 8.694, 20.536], [3.197, 10.139, 19.047], [8.366, 8.589, 24.136], [2.994, 4.985, 19.294], [3.113, 9.737, 24.558], [1.361, 2.088, 22.548], [4.863, 3.336, 24.132], [10.116, 9.736, 24.561], [10.112, 7.294, 24.514], [1.41, 7.656, 20.453], [10.114, 5.926, 23.04], [1.513, 2.255, 20.429], [1.363, 3.339, 24.134], [6.616, 0.673, 23.03], [3.113, 5.927, 23.039], [5.121, 9.499, 15.938], [6.6, 8.747, 20.599], [4.921, 8.964, 18.747], [4.862, 1.097, 18.906], [8.081, 2.393, 20.4], [4.947, 7.469, 20.37], [4.856, 2.358, 20.476], [6.614, 4.485, 24.56], [6.658, 6.311, 20.921], [4.401, 7.756, 15.674], [9.826, 0.428, 17.502], [3.209, 3.493, 20.712], [10.114, 4.484, 24.562], [4.411, 2.059, 16.94], [3.113, 4.485, 24.562], [5.985, 5.394, 15.521], [1.564, 1.022, 18.904], [9.97, 4.305, 15.384], [10.071, 0.399, 11.537], [9.07, 3.844, 19.484], [0.105, 9.694, 14.306], [1.39, 5.976, 12.971], [10.318, 10.225, 19.118], [10.216, 5.117, 17.078], [2.481, 3.711, 12.272], [2.223, 2.389, 13.839], [10.211, 8.759, 20.702], [9.454, 5.495, 14.207], [8.597, 6.48, 18.805], [0.958, 8.826, 15.495], [0.941, 1.029, 14.173], [3.594, 5.908, 13.852], [6.57, 8.645, 14.553], [7.468, 4.924, 10.966], [5.193, 6.537, 14.388], [10.114, 5.314, 18.999], [1.092, 3.894, 14.508], [4.916, 0.204, 14.37], [6.43, 3.498, 20.193], [6.436, 4.891, 17.93]]}, "structure_after_r2SCAN": {"cell_angstrom": [10.5, 10.5, 30.0], "elements": "O Si O O O O Si O O O Si O O Si O O Si Si Si O O Si O O O Si Si O Si O O O Si O O Si Si O O Si O Si O Si O O O O Si Si O O Si O O Si O O Si O O O O O O O Si O O O Si O O O Hf O O O O O Hf O O Hf O O Hf O O O Hf O O O Hf O O O Hf O Hf O O O O O O O O O O O Hf O O Hf Hf Hf O O Hf O O Hf Hf Hf Hf Hf Hf Hf O O O Hf Hf Hf O O O O O O Hf O O O Nb O O Nb Sr Nb O O Nb O O O O O O O O Nb Nb O O O Sr", "tags": "0100100010110011011101001011001101001001100010000001001000010111011011111122122211121122122121122121112221121222221121222221212221111111211112121111111111111111111111111", "positions_angstrom": [[7.891, 5.193, 6.577], [10.077, 1.828, 10.682], [6.822, 0.282, 8.307], [1.609, 0.13, 8.257], [1.268, 1.962, 10.602], [0.536, 1.276, 6.136], [8.693, 3.921, 7.241], [8.406, 7.182, 8.278], [5.683, 0.985, 11.708], [0.491, 7.145, 8.171], [8.919, 4.645, 10.365], [7.782, 1.517, 10.247], [2.058, 3.404, 5.627], [9.74, 7.282, 9.217], [9.828, 6.03, 10.316], [6.992, 9.441, 10.426], [4.563, 2.6, 8.516], [3.447, 9.255, 10.712], [6.006, 5.598, 11.232], [8.724, 10.608, 14.901], [5.439, 8.671, 8.01], [0.437, 9.523, 11.174], [3.94, 5.146, 5.488], [1.858, 6.798, 5.898], [5.408, 6.208, 9.802], [4.308, 0.776, 6.187], [7.888, 9.457, 14.01], [1.929, 9.841, 10.592], [6.03, 9.64, 9.16], [7.02, 7.79, 6.104], [8.585, 9.85, 18.618], [3.309, 1.414, 12.586], [7.302, 1.797, 8.573], [10.055, 8.595, 10.139], [4.41, 7.724, 5.742], [0.564, 7.515, 6.574], [7.105, 0.356, 11.288], [9.622, 7.086, 5.946], [4.414, 2.258, 5.438], [3.574, 3.923, 10.974], [8.846, 3.067, 14.982], [1.221, 1.483, 9.06], [6.127, 2.892, 8.613], [3.434, 6.524, 6.224], [6.028, 6.691, 12.393], [3.928, 3.719, 7.561], [5.436, 10.142, 5.83], [4.317, 1.161, 7.778], [8.194, 6.815, 6.698], [3.628, 3.622, 5.972], [8.135, 2.38, 7.289], [3.391, 2.845, 14.991], [0.884, 2.815, 6.556], [3.536, 6.479, 7.834], [10.035, 1.425, 9.095], [1.424, 10.497, 6.635], [8.848, 4.271, 8.802], [2.868, 0.084, 5.899], [5.616, 8.594, 6.393], [9.594, 3.339, 11.13], [0.703, 9.109, 6.317], [7.72, 10.371, 12.662], [2.993, 5.194, 10.097], [4.546, 9.999, 9.793], [10.112, 3.799, 6.468], [3.815, 2.672, 9.942], [3.838, 6.417, 9.422], [1.507, 2.741, 8.072], [4.025, 9.438, 12.233], [0.812, 8.849, 12.596], [4.559, 0.422, 12.752], [3.28, 7.707, 10.249], [3.686, 0.546, 16.596], [6.721, 10.705, 16.642], [10.206, 1.236, 22.513], [8.458, 10.62, 22.226], [6.651, 1.487, 20.427], [6.706, 10.298, 24.038], [8.457, 7.896, 22.034], [8.454, 2.646, 22.027], [8.132, 1.624, 16.213], [1.24, 4.384, 18.731], [5.029, 4.328, 11.56], [4.955, 9.15, 23.615], [10.271, 6.719, 20.331], [6.452, 2.876, 16.235], [1.455, 9.152, 23.619], [1.454, 5.374, 22.229], [1.406, 9.597, 18.338], [4.955, 10.621, 22.224], [8.455, 3.897, 23.613], [7.958, 1.914, 18.265], [8.456, 5.371, 22.226], [9.156, 8.498, 13.832], [8.439, 8.17, 19.94], [3.207, 2.605, 23.982], [3.21, 7.856, 23.991], [4.198, 3.926, 17.854], [6.706, 6.485, 22.518], [3.229, 1.472, 20.36], [6.681, 10.703, 18.716], [10.19, 1.692, 20.17], [4.953, 5.373, 22.227], [6.702, 7.857, 23.986], [6.704, 2.605, 23.98], [1.475, 6.834, 18.34], [3.135, 6.716, 20.41], [4.952, 7.898, 22.031], [4.72, 6.604, 18.382], [4.953, 2.647, 22.026], [10.202, 2.604, 23.985], [1.455, 10.622, 22.226], [3.205, 1.236, 22.512], [1.452, 7.9, 22.036], [3.279, 9.203, 20.022], [3.236, 10.672, 18.599], [8.457, 9.15, 23.617], [3.082, 5.487, 18.772], [3.204, 10.298, 24.039], [1.452, 2.649, 22.029], [4.954, 3.897, 23.612], [10.207, 10.296, 24.042], [10.203, 7.854, 23.995], [1.479, 8.169, 19.929], [10.205, 6.487, 22.52], [1.585, 2.814, 19.918], [1.454, 3.9, 23.615], [6.707, 1.234, 22.511], [3.204, 6.488, 22.519], [5.081, 9.692, 15.878], [6.657, 9.256, 20.111], [5.032, 9.395, 18.146], [4.98, 1.532, 18.474], [8.174, 2.933, 19.933], [5.034, 7.948, 19.84], [4.91, 2.925, 19.945], [6.704, 5.046, 24.04], [6.752, 6.824, 20.388], [4.158, 8.084, 15.356], [9.959, 0.957, 17.037], [3.26, 4.064, 20.253], [10.205, 5.045, 24.042], [4.609, 2.456, 16.553], [3.203, 5.046, 24.042], [5.72, 5.671, 15.264], [1.64, 1.535, 18.437], [9.893, 4.576, 14.84], [10.037, 0.387, 11.5], [9.218, 4.391, 19.13], [0.116, 9.806, 14.24], [1.341, 6.115, 12.466], [10.395, 10.76, 18.659], [9.988, 5.438, 16.556], [2.458, 3.787, 12.128], [2.205, 2.517, 13.665], [10.291, 9.305, 20.218], [9.548, 5.624, 13.465], [8.698, 7.002, 18.293], [0.943, 9.047, 15.508], [0.948, 1.142, 14.012], [3.469, 6.182, 13.484], [6.574, 8.748, 14.593], [7.482, 4.984, 10.948], [5.001, 6.848, 14.132], [10.212, 5.822, 18.431], [1.089, 4.053, 14.297], [5.042, 0.426, 14.269], [6.526, 4.015, 19.692], [6.608, 5.343, 17.499]]}, "run_times": ["melt and quench of 2 cells with the learned potential PET-MAD, 64 runs (169 atoms): 2,205 to 4,944 s each on 4 vCPUs (AMD EPYC, Intel Xeon).", "r²SCAN relaxation, 128 runs (169 atoms): 111 to 1,099 s each on 16 vCPUs (AMD EPYC, Intel Xeon).", "HSE06 single point, 4 runs (169 atoms): 455 to 618 s each on 16 vCPUs (AMD EPYC)."]}